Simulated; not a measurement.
{"formula": "MnSnO4", "space_group": "I4_1md", "property": "electric field gradients and quadrupole couplings", "method": {"name": "r²SCAN+U (U = 1.7 eV on Mn)", "program": "dft", "known_error": "In our tests on 74 crystals, none a known magnet or with a U, 83 quadrupole couplings lay typically 10% from the measured ones, but small ones can be far off, and in four salts with nearly degenerate d orbitals Fe's Mössbauer splittings were mostly 1.6 to 3 times too large."}, "notes": ["The gradients are for atoms at rest. Vzz is the tensor's principal value of largest size. A coupling is the size of eQVzz/h, for the isotope's tabulated quadrupole moment Q (Stone, IAEA, INDC(NDS)-0833, 2021). A site's number counts its element's sites in the structure's order.", "Spin–orbit coupling is left out, which can move the gradients at and beside Sn. In our tests it moved some heavy elements' by next to nothing, and Bi's in Bi₂Se₃ by over half.", "The remaining notes are on the crystal's structure and ground state.", "In our tests on oxides, the gap in r²SCAN with a U missed measured ones by 0.5 eV on average, and was about as often too wide as too narrow.", "r²SCAN+U can choose the wrong magnetic order, or give one to a crystal that really has none."], "structure": {"cell": {"a": 6.478, "c": 6.119}, "sites": [["Mn", "4a", 0, 0, 0], ["Sn", "4a", 0, 0, 0.4963], ["O", "8b", 0, 0.303, 0.0107], ["O", "8b", 0, 0.3102, 0.4804]], "relaxed_in": "r²SCAN+U (U = 1.7 eV on Mn)", "starting_structure": "a calculated one from the Alexandria database"}, "values": {"sites": {"Mn": {"Vzz_1e21_V_per_m2": 2.15, "asymmetry": 0.49, "Vzz_axis": "at right angles to c (towards a neighbouring O)", "isotope": "55Mn", "quadrupole_coupling_size_MHz": 17.2, "highest_NQR_line_MHz": 4.94}, "Sn": {"Vzz_1e21_V_per_m2": 8.65, "asymmetry": 0.14}, "O1": {"Vzz_1e21_V_per_m2": -11.6, "asymmetry": 0.31, "isotope": "17O", "quadrupole_coupling_size_MHz": 7.18, "highest_NQR_line_MHz": 2.11}, "O2": {"Vzz_1e21_V_per_m2": -11.1, "asymmetry": 0.49, "isotope": "17O", "quadrupole_coupling_size_MHz": 6.84, "highest_NQR_line_MHz": 1.97}}}, "ground_state": {"method": "r²SCAN+U", "program": "dft", "energy_above_hull_meV_per_atom": 65, "magnetic_order": "antiferromagnetic"}, "notes_on_the_results": {"notes": ["By Löwdin's projections, Mn's d orbitals hold 4.91 electrons, and dxy + dx²−y² − (dxz + dyz)/2 − dz² is −0.03, with z along the axis of Vzz. These counts move charge from anions to cations, so they compare only between sites with like neighbours, and to about 0.03 electron. A positive imbalance makes Vzz more positive, but uneven p orbitals, which aren't counted, often outweigh it.", "The gradients are those of the magnetic state, whose order, uneven filling of the orbitals or slight distortion can give a site a gradient or an asymmetry that the structure's symmetry forbids. Where it makes a site's atoms differ, the largest is given. Vzz runs from +2.05 to +2.15 at Mn. An NQR line leaves out the hyperfine field of that order, which would split it.", "The remaining notes are on the crystal's structure and ground state.", "The crystal lies 65 meV per atom above another structure of this formula, one from our own calculations in space group Pbcn."]}, "run_times": {"this_property": ["r²SCAN+U single point with electric field gradients (24 atoms, 180 k-points, spin-polarised): 61 s on 16 vCPUs (AMD EPYC).", "r²SCAN+U single point (24 atoms, 180 k-points, spin-polarised): 82 s on 16 vCPUs (AMD EPYC).", "Together these used 38 vCPU-minutes."]}}